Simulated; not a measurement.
{"formula": "Cu3VS4", "space_group": "P-43m", "property": "point defect", "of": {"defect": "interstitial S"}, "method": {"name": "r²SCAN supercell at one k-point, searched from several starting structures in PBEsol, corrected for its size, and set against HSE06's band edges", "program": "VASP 6.6.1, with our DFT code for the band edges and the permittivity, and pydefect 0.10.1 for the correction", "known_error": "This sort of defect wasn't checked systematically, but donors' levels deeper than 0.1 eV were 0.4 eV from measured ones on average, and anion vacancies' 0.6 eV; formation energies were 0.5 eV off for Schottky and Frenkel pairs, nearly all in halides, and a like calculation of neutral oxygen vacancies was 0.8 eV off."}, "notes": ["The remaining notes are on the crystal's structure and ground state.", "r²SCAN puts Cu's and Ag's filled d levels too high, so such a compound's gap is typically 0.6 to 1.1 eV too narrow, and can close."], "caution": "Some of these results are doubtful; see the notes after them.", "structure": {"cell": {"a": 5.375}, "sites": [["Cu", "3c", 0, 0.5, 0.5], ["V", "1b", 0.5, 0.5, 0.5], ["S", "4e", 0.2632, 0.2632, 0.2632]], "relaxed_in": "r²SCAN", "starting_structure": "a measured one from the Crystallography Open Database"}, "values": {"host_band_gap_eV": 2.04, "stable_charges": [1, 0, -1], "transition_levels": [{"charges": "+1/0", "above_valence_band_eV": 0.35, "below_conduction_band_eV": 1.69}, {"charges": "0/-1", "above_valence_band_eV": 1.64, "below_conduction_band_eV": 0.4}], "formation_energy_with_fermi_level_at_valence_band_top_eV": {"+1": 1.5, "0": 1.84, "-1": 3.48}, "formation_energy_with_fermi_level_in_mid_gap_eV": 1.84, "growth_for_these_energies": {"favours_the_defect": "most", "chemical_potentials_from_elements_at_0_K_eV": {"S": 0.0}, "in_equilibrium_with": ["elemental S"]}, "opposite_growth": {"chemical_potentials_from_elements_at_0_K_eV": {"S": -1.01}, "in_equilibrium_with": ["elemental Cu", "solid V₃S₄ from the Materials Project"], "adds_to_formation_energy_eV": 1.01}, "unpaired_electrons": {"+1": 1, "0": 0, "-1": 1}, "capture_of_a_carrier": {"charge_before": -1, "captures": "hole", "zero_phonon_line_eV": 1.64, "relaxation_energy_eV": 0.11, "mean_phonon_energy_meV": 38, "huang_rhys_factor": 2.8, "classical_barrier_to_nonradiative_capture_eV": 5.58, "emission_peak_if_radiative_eV": 1.53, "emission_width_at_300_K_eV": 0.19}}, "ground_state": {"method": "r²SCAN", "program": "our DFT code", "energy_above_hull_meV_per_atom": 0, "magnetic_order": "none"}, "notes_on_the_results": {"notes": ["Charges from +2 to −2 were calculated, in a supercell of 64 atoms whose images lie 10.8 Å apart. There, at one mean-value k-point, away from Γ, VASP relaxed 17 defect structures with PBEsol, and then, with r²SCAN, the best at each charge that the defect held. A relaxation stops, often at its first step in the second functional, once it is predicted to gain under 4 meV more in the first or 8 meV in the second, and that gain is counted. One that runs out of steps may have up to 50 meV left. The size correction (after Kumagai and Oba) uses a static permittivity of 7.2.", "Aligned by the mean electrostatic potential, HSE06's valence-band top lies 0.58 eV below r²SCAN's, and its conduction-band bottom 0.26 eV above r²SCAN's, whose gap is 1.20 eV with the supercell's settings. Unless it is said below, a deep level stays put while those edges move, so its depth changes by that edge's shift.", "At a charge of −1, with one unpaired electron and 79% of the atoms' spin on one V, it has 1 S at 2.01 Å and 1 Cu at 2.23 Å, and one S atom has moved 1.0 Å away from it. At a charge of 0, it has 1 S at 2.00 Å and 1 Cu at 2.20 Å, and one S atom has moved 0.9 Å away from it. At a charge of +1, with one unpaired electron and 45% of the atoms' spin on two S and one Cu, it has 1 S at 2.04 Å, 2 Cu at 2.25 to 2.37 Å and 1 V at 2.42 Å, and one S atom has moved 1.1 Å away from it.", "At a charge of −1 the defect can capture a hole from the valence-band top, which frees 1.64 eV. The atoms then move, by 1.2 amu^½ Å in mass-weighted distance, and give 0.11 eV to phonons, so the emission peaks at 1.53 eV. By the forces that set off that motion, the phonons' mean energy is 38 meV, and so the Huang–Rhys factor is 2.8. That makes the band 0.15 eV wide at half its height in the cold, and 0.19 eV at 300 K. The two states' parabolas cross 5.6 eV up, which is the classical barrier to capture without light. Any error in HSE06's gap passes into these energies. Stiff modes rule the phonons' mean energy, so the Huang–Rhys factor is a lower bound. In our tests in GaN, this method's emission peaks were 0.15 to 0.9 eV too low.", "These numbers aren't settled, and are only for information. With the Fermi level at the valence-band top, the formation energy came out at 2.83 eV at a charge of +2.", "With the Fermi level at the valence-band top, the formation energy is 6.95 eV at a charge of −2. By these runs that charge is never stable, and in a larger cell the defect may not keep it.", "The level (+1/0) lies inside r²SCAN's own valence band, and would leave the gap if it moved with that edge to HSE06's. Each charge's spin was chosen in PBEsol, at a k-point that splits degenerate levels, so a higher one may be the true one. Only its likeliest places were calculated, so a lower one may have been missed. Only the nearest neighbours are listed, so longer bonds may be left out."]}, "run_times": {"this_property": ["Our DFT code, r²SCAN single point (8 atoms, 54 k-points): 7 s on 4 vCPUs (AMD EPYC).", "Our DFT code, HSE06 single point with band energies (8 atoms, 5×5×5 k-mesh, bands at 4 k-points): 64 s on 16 vCPUs (AMD EPYC).", "Our DFT code, r²SCAN single point with band energies (8 atoms, 128 k-points, bands at 4 k-points): 7 s on 4 vCPUs (AMD EPYC).", "Our DFT code, r²SCAN DFPT Γ-point phonons, permittivity and Born charges with their ground state (8 atoms, 5×5×5 k-mesh, further k-points of its own for the field's response): 19 s on 16 vCPUs (AMD EPYC).", "pydefect, finite-size charge corrections, 17 runs: 2 to 4 s each on 4 vCPUs, summing to 42 s.", "Its runs, timed or not, include those on the perfect crystal, and any on an element, but not those behind its hull of competing phases."]}}